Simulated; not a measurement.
{"formula": "Mn3O2(BO3)", "space_group": "Pbam", "property": "altermagnetism and spin splitting", "method": {"name": "r²SCAN+U (U = 1.7 eV on Mn)", "program": "dft", "known_error": "Its classing of a given order agreed with a second analysis for all 137 antiferromagnets in our tests, so it is as sure as the calculated order and structure."}, "notes": ["The remaining notes are on the crystal's structure and ground state.", "In our tests on oxides of divalent Mn or Ni, the gap in r²SCAN with a U was mostly too narrow, by up to 1.8 eV.", "r²SCAN+U can choose the wrong magnetic order, or give one to a crystal that really has none."], "caution": "The crystal's structure or ground state is in some doubt; see the notes after the results.", "values": {"is_altermagnet": false, "largest_spin_moment_within_a_sphere_μB": 4.21, "best_other_order_less_best_altermagnet_meV_per_magnetic_atom": -32}, "structure": {"cell": {"a": 9.496, "b": 12.916, "c": 3.029}, "sites": [["Mn", "2a", 0, 0, 0], ["Mn", "2d", 0, 0.5, 0.5], ["Mn", "4g", 0.2446, 0.386, 0], ["Mn", "4h", 0.0037, 0.2263, 0.5], ["B", "4g", 0.2261, 0.6386, 0], ["O", "4g", 0.1275, 0.1392, 0], ["O", "4g", 0.153, 0.7314, 0], ["O", "4g", 0.1536, 0.5465, 0], ["O", "4h", 0.1192, 0.359, 0.5], ["O", "4h", 0.121, 0.9199, 0.5]], "relaxed_in": "r²SCAN+U (U = 1.7 eV on Mn)", "starting_structure": "a measured one from the Crystallography Open Database"}, "ground_state": {"method": "r²SCAN+U", "program": "dft", "energy_above_hull_meV_per_atom": 0, "magnetic_order": "antiferromagnetic"}, "notes_on_the_results": {"notes": ["In the calculated order, spins are opposed in all of the Mn1–Mn3 pairs at 2.84 Å and in all of the Mn1–Mn1 pairs at 3.03 Å. An element's sites are numbered as they come in the structure. The real crystal's pattern can be another.", "It isn't an altermagnet, since a translation takes one spin's atoms to the other's, which makes the two spins' bands the same at every k-point. Of the orders that were searched, the best altermagnet lies 32 meV per Mn higher. That compares the best order of each sort on the structure and k-points of the search's rougher runs, and so leaves out what each gains by relaxing.", "The remaining notes are on the crystal's structure and ground state.", "Its volume ends 6% larger than in the measured structure from which it began, which is beyond the usual error.", "In its magnetic order, a distortion shifts atoms by up to 0.06 Å, which is averaged out in the structure that is given."]}}